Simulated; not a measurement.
{"formula": "Ta3VW6", "space_group": "P2_1/m", "property": "electric field gradients and quadrupole couplings", "method": {"name": "r²SCAN", "program": "dft", "known_error": "In our tests on 74 crystals, 83 quadrupole couplings of various elements lay typically 10% from the measured ones, and within 25% four times in five, though small ones can be far off."}, "notes": ["The gradients are for atoms at rest. Vzz is the tensor's principal value of largest size. A coupling is the size of eQVzz/h, for the isotope's tabulated quadrupole moment Q (Stone, IAEA, INDC(NDS)-0833, 2021). A site's number counts its element's sites in the structure's order.", "Spin–orbit coupling is left out, which can move the gradients at and beside Ta and W. In our tests it moved some heavy elements' by next to nothing, and Bi's in Bi₂Se₃ by over half."], "caution": "Some of these results are doubtful; see the notes after them.", "structure": {"cell": {"a": 7.811, "b": 4.5, "c": 9.549, "beta": 105.78}, "sites": [["Ta", "2e", 0.0517, 0.25, 0.4015], ["Ta", "2e", 0.2507, 0.25, 0.0006], ["Ta", "2e", 0.8479, 0.25, 0.7979], ["V", "2e", 0.4507, 0.25, 0.5984], ["W", "2e", 0.1564, 0.25, 0.6986], ["W", "2e", 0.3585, 0.25, 0.3062], ["W", "2e", 0.5463, 0.25, 0.8969], ["W", "2e", 0.6489, 0.25, 0.2019], ["W", "2e", 0.741, 0.25, 0.4974], ["W", "2e", 0.9475, 0.25, 0.1015]], "relaxed_in": "r²SCAN", "starting_structure": "a calculated one from the Alexandria database"}, "values": {"sites": {"Ta1": {"Vzz_1e21_V_per_m2": 3.22, "asymmetry": 0.03, "isotope": "181Ta", "quadrupole_coupling_size_MHz": 247, "highest_NQR_line_MHz": 52.9}, "Ta2": {"Vzz_1e21_V_per_m2": null}, "Ta3": {"Vzz_1e21_V_per_m2": null}, "V": {"Vzz_1e21_V_per_m2": -0.83, "asymmetry": 0.19, "Vzz_axis": "at 63° to its shortest bond (to W)", "isotope": "51V", "quadrupole_coupling_size_MHz": 1.05, "highest_NQR_line_MHz": 0.224}, "W1": {"Vzz_1e21_V_per_m2": -3.15, "asymmetry": 0.13}, "W2": {"Vzz_1e21_V_per_m2": -2.74, "asymmetry": 0.14}, "W3": {"Vzz_1e21_V_per_m2": 2.55, "asymmetry": 0.57}, "W4": {"Vzz_1e21_V_per_m2": null}, "W5": {"Vzz_1e21_V_per_m2": -2.45, "asymmetry": 0.36}, "W6": {"Vzz_1e21_V_per_m2": -2.42, "asymmetry": 0.82}}}, "ground_state": {"method": "r²SCAN", "program": "dft", "energy_above_hull_meV_per_atom": 40, "magnetic_order": "none"}, "notes_on_the_results": {"notes": ["In 10²¹ V/m², Vzz comes out as −0.69 (asymmetry 0.33) at Ta2, +1.31 (asymmetry 0.51) at Ta3 and −0.99 (asymmetry 0.78) at W4. That isn't given as a value, since it changes much with the k-points.", "At V, a coarser mesh of k-points changes the gradient by 11%.", "By Löwdin's projections, V's d orbitals hold 3.92 electrons, and dxy + dx²−y² − (dxz + dyz)/2 − dz² is −0.03, with z along the axis of Vzz. These counts move charge from anions to cations, so they compare only between sites with like neighbours, and to about 0.03 electron. A positive imbalance makes Vzz more positive, but uneven p orbitals, which aren't counted, often outweigh it.", "At Ta1, W1, W2, W3, W5 and W6, a coarser mesh of k-points may change the gradient by up to a quarter, or by 0.04 × 10²¹ V/m² where it is small.", "We haven't compared a gradient at W1, W2, W3, W5 and W6 with measurement, so the known error doesn't cover it.", "Where the asymmetry is near 1, Vzz's sign and axis say little."]}, "run_times": {"this_property": ["r²SCAN single point with electric field gradients, 2 runs (20 atoms): 23 s (280 k-points) and 45 s (576 k-points) on 16 vCPUs.", "r²SCAN single point (20 atoms, 280 k-points): 42 s on 16 vCPUs (Intel Xeon).", "Together these used 29 vCPU-minutes."]}}